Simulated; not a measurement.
{"subject": "Segregation of N as an interstitial to the coincidence interface of NiAl(110) with Ta-terminated WC-type TaN(0001)", "series": ["Guests as interstitials at the coincidence interface of NiAl(110) with Ta-terminated WC-type TaN(0001), in which the guest changes", "N as an interstitial at the interfaces of NiAl (CsCl type), in which the other material or the faces that meet changes"], "method": "Plane-wave PAW r²SCAN, at a cutoff of 510 eV, with no spin–orbit coupling, zero-point energy or entropy. The periodic cell has 296 sites and one guest for every 1.51 nm² of the interface, 11.8 Å from its images. Its size is fixed, and its second interface, whose atoms are held, is 12.5 Å away across the NiAl. The learned potential PET-MAD proposed forms at the interface from 66 starts. r²SCAN relaxed 6 of those forms, mostly the likeliest to be lowest. The perfect crystal, in a cell of 128 sites, was searched likewise. Throughout, the perfect crystal included, the guest is an added atom. It may prefer another sort of site, which isn't compared here. A guest beside a vacancy wasn't tried, and a large one may lie lower there. Nor was it tried on the sites of the TaN or inside that, where it may lie lower. Relaxations ran to 0.015 eV/Å, looser than the program's default, on 3 k-points with a Gaussian smearing of 0.25 eV. Each energy is a single point on 17 k-points, at a smearing of 0.15 eV, with a search for lower electronic states, extrapolated to no smearing. In those the program solves a few k-points and interpolates to the rest, which isn't its default, and the search's trials take a coarser mesh. The other cells' meshes are about as dense. The other methods are such single points on r²SCAN's lowest structures, scaled to their own volume of NiAl: PBEsol (480 eV, lengths × 0.9993) and RPBE (480 eV, lengths × 1.0186). Neighbours are an element's atoms up to 1.25 times as far as its nearest. A Bader charge is left out where the program warned that the basins are ill-defined. A segregation energy is a form's energy less that of the guest's lowest form in the perfect crystal, so a negative one means that the interface binds it. Whether the guest would dissolve or precipitate isn't tested.", "known_errors": "In our tests on 6 cases at interfaces, twice the area moved the lowest segregation energy by 0.04 eV on average (8% of the mean size, and at most 0.11 eV), and the change in the work of separation by 0.07 eV on average (8% of the mean size, and at most 0.18 eV). Harder searches on other potentials found a form over 0.05 eV lower, in the bulk or at the interface, in none of 20 random cases, and on the faces in 4 of 20. None of those tests had a compound wire or SiO2. An added guest in a conducting compound has many forms. ", "lab_check": "Too few measurements could be compared to pass or fail our segregation energies at interfaces. Against the only one, a loosely measured enthalpy at Al's interface with Al₂O₃, r²SCAN bound the guest too weakly, by 57% of the measured size.", "clean_interface": {"method": "r²SCAN", "surface_cells_of_wire_and_partner": [13, 20], "angle_between_their_shortest_lattice_vectors_deg": 16.1, "wire_strain_percent": 0, "partner_principal_strains_percent": [1.5, -0.6], "wire_thickness_A": 12.5, "partner_thickness_A": 11.0, "wire_atoms_in_a_full_layer": 26, "wire_atoms_added_at_the_interface": 0, "wires_outer_layers": [{"atoms": 26, "spacing_from_the_partners_first_layer_A": 2.31}], "pairs_across_the_interface": {"Al-N": {"shortest_A": 3.79}, "Al-Ta": {"shortest_A": 2.63, "within_3.49_A": {"pairs_per_nm2": 24.5, "mean_A": 2.92}}, "Ni-N": {"shortest_A": 3.62}, "Ni-Ta": {"shortest_A": 2.47, "within_3.53_A": {"pairs_per_nm2": 26.5, "mean_A": 2.9}}}, "work_of_separation_J_m2": 4.13, "work_of_parting_one_layer_within_the_wire_J_m2": 3.11, "found_by": "learned potentials' searches over translations and the number of the wire's formula units, with the lowest forms relaxed in r²SCAN. The orientation and termination were chosen, and the interface was kept sharp."}, "in_the_perfect_crystal": [{"form": "interstitial", "r²SCAN": {"nearest_site_of_the_clean_cell_A": 1.43, "guest_to_neighbours_A": {"Ni": [1.85, 1.85], "Al": [1.98, 1.98, 1.98, 1.98]}, "guest_Voronoi_volume_A3": 7.3, "largest_move_of_the_host_A": 0.42, "guest_Bader_charge_e": -2.29}}, {"form": "interstitial", "r²SCAN": {"nearest_site_of_the_clean_cell_A": 1.43, "guest_to_neighbours_A": {"Al": [1.79, 1.79], "Ni": [2.0, 2.0, 2.0, 2.0]}, "guest_Voronoi_volume_A3": 7.2, "largest_move_of_the_host_A": 0.35, "guest_Bader_charge_e": -1.92, "above_the_lowest_eV": 0.16}}], "at_the_interface": [{"form": "interstitial, on the plane", "such_places_per_nm2": 0.66, "r²SCAN": {"nearest_site_of_the_clean_cell_A": 1.61, "guest_to_neighbours_A": {"Al": [1.9, 2.28], "Ni": [1.97], "Ta": [2.06, 2.1, 2.16]}, "guest_Voronoi_volume_A3": 9.4, "largest_move_of_the_host_A": 0.39, "guest_Bader_charge_e": -1.92, "segregation_energy_eV": -2.81}}, {"form": "interstitial, on the plane", "such_places_per_nm2": 0.66, "r²SCAN": {"nearest_site_of_the_clean_cell_A": 1.6, "guest_to_neighbours_A": {"Al": [1.92, 2.06], "Ni": [2.02], "Ta": [2.1, 2.11, 2.17]}, "guest_Voronoi_volume_A3": 9.0, "largest_move_of_the_host_A": 0.53, "segregation_energy_eV": -2.72}}, {"form": "interstitial, on the plane", "such_places_per_nm2": 0.66, "r²SCAN": {"nearest_site_of_the_clean_cell_A": 1.55, "guest_to_neighbours_A": {"Al": [1.87, 1.97], "Ta": [2.06, 2.09, 2.12]}, "guest_Voronoi_volume_A3": 9.2, "largest_move_of_the_host_A": 0.33, "segregation_energy_eV": -2.71}}, {"form": "interstitial, on the plane", "such_places_per_nm2": 0.66, "r²SCAN": {"nearest_site_of_the_clean_cell_A": 1.68, "guest_to_neighbours_A": {"Al": [1.91], "Ni": [1.99, 2.15], "Ta": [2.09, 2.11, 2.13]}, "guest_Voronoi_volume_A3": 9.2, "largest_move_of_the_host_A": 0.33, "guest_Bader_charge_e": -1.8, "segregation_energy_eV": -2.69}}, {"form": "interstitial, on the plane", "such_places_per_nm2": 0.66, "r²SCAN": {"nearest_site_of_the_clean_cell_A": 1.75, "guest_to_neighbours_A": {"Al": [1.9, 2.24], "Ni": [1.95], "Ta": [2.05, 2.07, 2.12]}, "guest_Voronoi_volume_A3": 8.6, "largest_move_of_the_host_A": 0.15, "guest_Bader_charge_e": -1.97, "segregation_energy_eV": -2.46}}, {"form": "interstitial, on the plane", "such_places_per_nm2": 0.66, "r²SCAN": {"nearest_site_of_the_clean_cell_A": 1.66, "guest_to_neighbours_A": {"Ni": [1.89, 2.03], "Al": [1.96], "Ta": [2.05, 2.08, 2.17]}, "guest_Voronoi_volume_A3": 8.5, "largest_move_of_the_host_A": 0.25, "segregation_energy_eV": -2.43}}], "lowest_form": {"segregation_energy_eV": {"r²SCAN": -2.81, "PBEsol": -2.8, "RPBE": -2.65}, "agreement": "The methods agree on the sign. In r²SCAN, PBEsol and RPBE the interface binds the guest. They span 0.16 eV, or 6% of the largest."}, "cohesion": {"method": "The cell is parted between its two materials by 13 Å of vacuum, with a dipole correction, and relaxed. The change in the work of separation is the guest's energy on the faces less that in its lowest form at the interface (Rice and Wang's measure), so a positive one strengthens it and a negative one embrittles it. This is ideal brittle parting, with no plasticity, and it matters only as far as the guest gathers there. r²SCAN relaxed 6 of the potential's forms on the faces. The two materials stay joined at the cell's second interface.", "lab_check": "This sort missed its lab check, of the sign of a guest's effect on adhesion. With the guest in the lowest form that counted on either face, r²SCAN (in some cases r²SCAN+rVV10) had the right sign in 12 of 13 cases where it lowers a measured adhesion, and in 6 of 11 where it raises one (3 of 11 before we found values on oxides' faces unsound, and stopped counting them). With the guest kept on the wire's face those were 9 of 13 and 9 of 11. Most of the measurements are loose, and a bare face can be far more reactive than a real one.", "doubts": ["Some of these results are doubtful; see the notes after them."], "with_the_guest_on_the_face_of_the_wire": {"form": "added, 0.2 Å beyond the outermost plane of the face of NiAl", "r²SCAN": {"guest_to_neighbours_A": {"Ni": [1.86, 1.86], "Al": [1.96, 1.96, 2.24]}, "largest_move_of_the_host_A": 0.39, "guest_Bader_charge_e": -2.01, "change_in_work_function_eV": -0.06, "segregation_energy_eV": -1.79}, "change_in_work_of_separation_eV_per_guest": {"r²SCAN": 1.02, "PBEsol": 1.11, "RPBE": 1.03}, "at_this_coverage": {"r²SCAN": {"J_m2": 0.11, "percent_of_the_clean_work": 2.6}}, "agreement": "The methods agree on the sign. In r²SCAN, PBEsol and RPBE it raises the work of this parting, which isn't the easiest. They span 0.09 eV, or 8% of the largest."}, "with_the_guest_on_the_face_of_the_other_material": {"form": "added, 1.2 Å beyond the outermost plane of the face of TaN", "r²SCAN": {"guest_to_neighbours_A": {"Ta": [2.01, 2.02, 2.02], "N": [2.64]}, "largest_move_of_the_host_A": 0.06, "guest_Bader_charge_e": -1.48, "change_in_work_function_eV": -0.01, "segregation_energy_eV": -4.35}, "change_in_work_of_separation_eV_per_guest": {"r²SCAN": -1.54, "PBEsol": -1.29, "RPBE": -1.56}, "at_this_coverage": {"r²SCAN": {"J_m2": -0.16, "percent_of_the_clean_work": -4.0}}, "agreement": "The methods agree on the sign. In r²SCAN, PBEsol and RPBE it lowers the work of separation of the interface. They span 0.27 eV, or 17% of the largest."}, "notes_on_the_results": {"doubts": ["In r²SCAN, on the faces, the cell without the guest is magnetic, which may be an artefact.", "The clean NiAl parts more easily within itself, so this isn't where the joint would break, and its own atoms may also gain by staying on the other face."]}}, "structure": {"about": "The lowest form at the interface, relaxed in r²SCAN, in Å, from the guest outwards. The interface is normal to z.", "cell": [[-8.591, 8.099, 0.0], [-5.727, -12.149, 0.0], [-0.058, 0.435, 23.472]], "atoms": "N 0.00 0.00 0.00; Al 1.03 -0.82 -1.38; Ni -0.32 1.27 -1.47; Ta -0.42 1.65 1.17; Ta -1.10 -1.23 1.29; Ta 1.76 -0.38 1.20; Al -1.81 -0.65 -1.21; N 0.09 0.02 2.68; Ni 2.64 1.21 -1.08; Ni -0.46 -2.94 -0.97; Ni -0.39 -0.74 -3.28; Al 1.11 3.17 -1.14; Ta -3.31 0.78 1.20; Ni -3.03 1.61 -1.13; Ta 1.04 -3.24 1.26; Al 1.18 1.25 -3.25; Ni 2.32 -2.70 -0.92; Ta 2.49 2.48 1.23; Al -1.49 3.44 -1.17; N -2.08 2.02 2.66; Al -1.76 1.32 -3.29; N -2.78 -0.82 2.70; N 0.80 2.84 2.66; N -0.61 -2.83 2.73; N 2.24 -2.02 2.68; N 2.95 0.82 2.67; Al 3.94 -0.83 -1.10; Ni 2.59 -0.75 -3.20; Ni -2.99 -2.91 -0.98; Al 1.07 -2.82 -3.11; Ta -0.39 1.63 4.09; Ta -1.11 -1.20 4.13; Ta 1.76 -0.39 4.10; Al -1.72 -2.80 -3.13; Ni -3.13 -0.71 -3.24; Ta -1.80 -4.00 1.29; Ni -0.26 3.26 -3.23; Al -4.45 -0.55 -1.11; Ta -3.98 -2.05 1.24; Ta 0.34 4.48 1.19; Ta -2.64 3.65 1.22; Ta 3.91 -2.47 1.21; Ta 4.62 0.42 1.22; Al 1.17 -4.83 -1.07; Ni 2.53 3.28 -3.16; Al 4.01 1.28 -3.12; Al 3.84 3.44 -1.08; Ta -3.25 0.81 4.10; Ta 1.05 -3.22 4.13; Ta 2.47 2.44 4.10; Al 1.13 -0.76 -5.23; Ni -0.30 1.25 -5.29; N 0.10 0.01 5.55; Al -1.74 -5.16 -1.09; Ni -3.10 3.40 -3.17; Ni 5.30 1.43 -1.02; Al -1.75 -0.75 -5.28; Al -4.53 1.36 -3.12; N -1.35 4.85 2.68; N -3.49 -3.64 2.69; Ni -0.35 5.61 -1.08; Al 4.03 -2.71 -3.09; N 1.51 -4.84 2.72; N -4.95 1.21 2.69; Ni -0.32 -4.89 -3.09; Ni 2.09 5.33 -0.94; Al -4.43 3.61 -1.10; N 3.69 3.65 2.70; Ni -0.32 -2.75 -5.17; N 5.09 -1.22 2.68; Ni 2.58 1.26 -5.21; Ta -2.54 3.65 4.10; Ta 0.33 4.46 4.08; Ta -1.82 -4.04 4.13; Ta -3.97 -2.02 4.11; Al -4.50 -2.72 -3.18; Ta 3.90 -2.42 4.11; Ta 0.31 -6.05 1.25; Ta 4.62 0.41 4.11; Ni -5.55 -2.62 -0.93; Ni 2.60 -4.76 -3.07; Ta 3.11 -5.27 1.25; N -2.05 2.03 5.54; N -2.77 -0.80 5.55; Ta -6.14 -0.01 1.23; Ni -3.17 1.30 -5.24; N -0.62 -2.83 5.57; N 0.81 2.84 5.54; Al 1.14 3.29 -5.24; Al 1.11 5.32 -3.19; Ni -2.89 5.51 -1.06; N 2.25 -2.01 5.56; Ni 5.49 -0.69 -3.08; Ta 3.27 5.29 1.21; Ni 2.56 -2.77 -5.10; N 2.96 0.82 5.55; Ta 5.33 3.26 1.23; N -1.33 -5.65 2.72; Al -1.70 3.30 -5.24; N 1.54 5.67 2.65; N -4.23 4.05 2.70; Al -1.68 5.38 -3.16; N -5.65 -1.63 2.68; Al 4.03 -0.75 -5.16; Ni -3.07 -4.82 -3.28; N 5.80 1.62 2.69; Ni -3.12 -2.79 -5.22; Ni -5.90 -0.70 -3.11; Ta -1.84 6.42 1.25; Al -4.58 -0.75 -5.20; Ni 5.43 3.30 -3.06; Al 1.13 -4.80 -5.12; Ni -0.11 -7.04 -1.05; Ta -1.09 -1.21 6.99; Ta -0.38 1.63 6.98; Ta 1.77 -0.40 7.00; Al 4.00 3.30 -5.14; Ni 2.74 -6.69 -1.00; Al -1.69 -4.82 -5.23; Ni -0.31 -0.74 -7.30; Ta 0.33 -6.07 4.13; Ta -6.12 0.00 4.12; Ta 3.19 -5.26 4.12; Ta 3.19 5.27 4.11; Ni -0.28 5.33 -5.20; Ta 1.03 7.30 1.17; Al 1.16 1.26 -7.27; Ta 5.34 3.25 4.12; N -1.34 4.86 5.53; N -3.49 -3.64 5.55; N -4.92 1.22 5.55; N 1.53 -4.86 5.57; Ni 5.44 1.29 -5.11; N 3.67 3.65 5.56; Al 1.21 -6.84 -3.08; Al -1.75 1.25 -7.29; N 5.10 -1.21 5.55; Al 1.20 7.44 -1.46; Ni 2.59 -0.77 -7.21; Ta -3.24 0.83 6.98; Al 1.10 -2.77 -7.15; Al -1.76 -6.88 -3.12; Ta 1.05 -3.24 7.00; Ta 2.48 2.43 6.99; Ni 2.56 5.32 -5.20; Ta -1.82 6.48 4.10; Al -1.63 7.71 -1.09; Ni -3.19 -0.79 -7.26; Al -1.73 -2.79 -7.27; Ni -0.28 3.26 -7.28; Ni -3.14 5.31 -5.15; N -1.34 -5.67 5.56; N -4.20 4.06 5.56; N 1.52 5.68 5.53; N -5.63 -1.61 5.55; Al 4.00 -4.78 -5.15; Ni -0.31 7.40 -3.26; N -0.64 7.70 2.66; N 0.81 -7.69 2.70; N 5.82 1.63 5.56; Ta -2.53 3.66 6.98; Ta -3.96 -2.01 6.99; Ta -1.81 -4.04 7.00; Ta 0.34 4.47 6.97; Al 4.02 1.26 -7.16; Ni 2.59 3.29 -7.21; Ni -6.00 -2.78 -5.16; Ta 3.92 -2.42 7.02; Ta 4.63 0.41 7.00; N 0.09 0.01 8.40; Ta 1.04 7.29 4.08; Ni -3.18 3.29 -7.21; Ni -0.28 -6.85 -5.11; Al -4.61 1.26 -7.19; Al 4.00 -2.79 -7.15; Ni -0.28 -4.82 -7.22; N -2.03 2.04 8.39; N -2.75 -0.78 8.40; N -0.62 -2.84 8.41; Ni 2.59 -6.81 -5.14; N 0.81 2.85 8.41; N 2.24 -2.02 8.44; Ni 2.54 -4.79 -7.14; N 2.95 0.80 8.44; Al -4.60 -2.81 -7.22; Ni 5.44 -0.80 -7.19; Al 1.14 5.30 -7.27; Al -1.70 5.29 -7.20; Al 1.16 7.34 -5.24; Al 1.28 -9.00 -1.09; Al -1.73 7.36 -5.19; Ta 0.33 -6.08 7.01; Ni -3.16 -4.81 -7.29; Ta -6.11 0.01 7.01; Ta 3.20 5.27 6.99; Ta 3.20 -5.26 7.00; Al 1.19 -0.72 -9.27; Ta 5.35 3.24 7.01; Ni -6.04 -0.78 -7.16; Ni -0.31 1.23 -9.33; Ta -1.18 9.30 1.21; N -0.62 7.70 5.53; Al -1.79 -0.79 -9.31; N 0.81 -7.69 5.57; Ni 5.43 3.31 -7.13; Ni -0.26 -2.73 -9.29; Ta -1.81 6.49 6.97; Ni 2.67 1.28 -9.24; N -1.32 4.89 8.38; N -3.46 -3.63 8.41; N -4.90 1.23 8.41; Ni 2.50 -2.78 -9.08; N 1.53 -4.87 8.41; N 3.67 3.64 8.44; Ni -3.27 1.20 -9.26; Al 1.19 3.26 -9.29; N 5.12 -1.20 8.42; Al 1.14 -6.83 -7.13; Al 6.84 1.26 -7.13; Al -1.78 3.19 -9.27; Ta -1.09 -1.21 9.86; Ta -0.40 1.64 9.86; Ta 1.69 -0.42 9.89; Al -1.73 -6.82 -7.20; Al -1.67 9.44 -3.11; Al 4.06 -0.76 -9.21; Ta 1.05 7.31 6.97; Ni -3.23 -2.83 -9.29; N -1.35 -5.67 8.41; N -5.59 -1.59 8.43; Ta -1.11 9.32 4.10; N -4.17 4.05 8.44; N 1.52 5.70 8.39; Al 1.16 -8.84 -5.11; Ni -0.32 7.35 -7.25; N 5.84 1.62 8.43; Al -4.65 -0.85 -9.24; Ta -3.23 0.85 9.85; Ta 1.04 -3.30 9.84; Al 1.15 -4.78 -9.21; Ta 2.46 2.42 9.88; Al -1.71 -4.76 -9.29; Al 4.02 3.34 -9.21; Ni -0.34 5.20 -9.32; Ni 5.41 1.29 -9.13; Ta -3.89 -2.00 9.87; Ta -2.45 3.66 9.87; Ta 0.31 4.48 9.85; Ta -1.80 -4.09 9.88; Ta 4.64 0.40 9.88; Ta 3.93 -2.42 9.93; Ni -3.12 5.24 -9.13; Ni 2.61 5.33 -9.29; Al 3.93 -4.86 -9.19; Ni -0.47 -0.61 -11.36; Ni -6.15 -2.85 -9.16; Al 1.27 1.08 -11.29; N -0.60 7.72 8.39; Ni -0.25 -6.80 -9.17; N 0.81 -7.70 8.44; Al -1.92 1.37 -11.30; Ta 0.26 -6.07 9.88; Ta 3.11 5.26 9.86; Al 1.17 -2.46 -11.28; Ta 3.23 -5.24 9.88; Ta -6.09 0.06 9.93; Ta -1.09 9.33 6.99; Ta 5.34 3.20 9.93; Ni 2.56 -6.88 -9.15; Ni -0.11 3.04 -11.33; Al -1.78 -2.86 -11.29; Al 1.07 7.26 -9.29; Ni 3.01 -0.67 -11.44; Ni -3.27 -0.95 -11.38; Al -1.76 7.26 -9.26; Al 3.93 -2.81 -10.91; Ta -1.78 6.55 9.81; Al 4.06 1.43 -11.25; Ni 2.70 3.40 -11.36; Ni -0.08 -4.65 -11.32; Al -4.70 1.03 -11.26; Ta 1.05 7.32 9.86; Al -1.79 4.87 -11.31; Ni -3.69 3.20 -11.46; Ni 2.42 -4.64 -11.35; Al 1.16 5.28 -11.29; Al -4.88 -3.02 -11.22; Ni 5.51 -1.11 -11.41; Ni -6.17 -1.03 -11.15; Al 1.10 -8.86 -9.15; Ni -3.28 -4.78 -11.41; Al 6.62 1.16 -11.17; Al 1.29 -6.81 -11.15; Al -1.56 -6.58 -11.26; Ni -0.54 7.12 -11.41; Ta -1.02 9.34 9.87; Ni -0.27 -8.61 -11.19"}, "run_times": ["relaxations with the learned potential PET-MAD, which propose the guest's sites, 3 runs (128 to 296 atoms): 113 to 1,185 s each on 16 vCPUs (AMD EPYC, Intel Xeon).", "r²SCAN relaxation, 4 runs (128 to 129 atoms): 128 to 298 s each on 8 vCPUs (AMD EPYC).", "r²SCAN single point, with a search for lower electronic states, in the DFT code, 14 runs (128 to 297 atoms): 34 to 715 s each on one H200.", "PBEsol stresses of the perfect crystal, for its lattice, in the DFT code (2 atoms): 5 s on 16 vCPUs (AMD EPYC).", "PBEsol single point, with a search for lower electronic states, in the DFT code (129 atoms): 22 s on one H100.", "PBEsol single point, with a search for lower electronic states, in the DFT code, 6 runs (128 to 297 atoms): 19 to 95 s each on one H200.", "RPBE stresses of the perfect crystal, for its lattice, in the DFT code (2 atoms): 7 s on 16 vCPUs (AMD EPYC).", "RPBE single point, with a search for lower electronic states, in the DFT code, 2 runs (128 to 129 atoms): 21 to 23 s each on one H100.", "r²SCAN relaxation, 8 runs (296 to 297 atoms): 455 to 1,187 s each on 16 vCPUs (AMD EPYC, Intel Xeon).", "r²SCAN relaxation, 9 runs (296 to 297 atoms): 23 to 43 s each on one H200.", "RPBE single point, with a search for lower electronic states, in the DFT code, 5 runs (296 to 297 atoms): 45 to 227 s each on one H200."]}